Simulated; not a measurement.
{"layers_of": "EtCp", "formula": "C7H9", "series": "Only the coverage changes.", "abbreviations": {"EtCp": "ethylcyclopentadienyl, C7H9"}, "face": "CoAl(110)", "about": "Part of a network of reactions for the thermal atomic layer deposition of CoAl on itself. The slab was cut from the crystal at rev-vdW-DF2's lattice (a = 2.839 Å), and is 6.2 Å thick, with its lowest 50% of atoms held and Al and Co outermost. It's the face that NiAl and RhAl have lowest in rev-vdW-DF2, and its surface energy is 5% above that of CoAl's own lowest, (210), at the middle of the film's range of chemical potentials. In rev-vdW-DF2's tests of this slab with Cl, CO and an adatom, a finer k-mesh than the energies' moved an energy of adsorption by up to 0.02 eV (0.8%), a wider cell (where the site was the same) by 0.006 eV (0.3%), and more held layers by 0.04 eV (1.9%), where the percentages are of those energies' mean size. The clean slab has no moment in rev-vdW-DF2, but r²SCAN+rVV10 has a magnetic state that is 41 meV an atom lower, which isn't used.", "method": "Plane-wave PAW DFT in our DFT code. rev-vdW-DF2 made the structures and vibrations, from starts that learned potentials proposed, and r²SCAN+rVV10, optB88-vdW and RPBE are single points on those structures. optB88-vdW is close kin to rev-vdW-DF2, so their agreement shows little. RPBE has no dispersion, so it binds large fragments too weakly, to the slab and to each other. A star marks what is adsorbed. Energies are electronic, with no zero-point energy unless they say so. PET-MAD ran with D3 dispersion. The slab is Al56Co56, with its lowest 56 atoms held, in a cell of 1.60 nm² by 27.5 Å, with a dipole correction. Its k-mesh is 2×2 shifted for structures and 2×2 shifted for energies, which are extrapolated from a Gaussian smearing of 0.2 eV. Each energy had a search for lower electronic states. rev-vdW-DF2's also tested for a magnet, and the other methods have spin only where it found one. Each layer is the lowest that was found with every copy whole and touching the slab, and with no atom of the slab over about 1.8 Å from its site. It has to repeat with the cell, so an order that doesn't fit is missed. Copies may not come within bonding distance, of about 1.25 single bonds, except by metal, Si or B atoms, or as bare P. Nothing here tests a layer against breaking up, or against a compound of the film. The cell holds only a few copies, and some counts can't pack evenly in it. So where the binding jumps, and by how much, depends on the cell as well as on the ligand. ", "known_errors": ["Against 9 binding energies of H, O and small molecules on Ru, Rh and Ir, derived from measurements, the mean absolute error was 0.33 eV (29% of the mean size) in rev-vdW-DF2, 0.49 (43%) in r²SCAN+rVV10, 0.33 (29%) in optB88-vdW and 0.29 (25%) in RPBE. In rev-vdW-DF2, all of them were too strong. RPBE's error is mostly that of NH₃ and two alkanes, which it binds too weakly or not at all. In rev-vdW-DF2, 7 differences between them of over 0.2 eV (0.61 on average) were 25% off, and 100% had the right sign. So rev-vdW-DF2 missed our pass mark (0.2 eV and 25%, with differences under 50% off and 85% right in sign). Trends between faces are barely tested. No measured case had a halogen, a precursor or a large ligand, or was on Mo or a compound.", "Against the 7 densest layers seen in vacuum on Ru and Rh, the mean absolute error was 0.10 of a layer (17% of the mean size) in rev-vdW-DF2, 0.14 (23%) in r²SCAN+rVV10, 0.10 (17%) in optB88-vdW and 0.08 (14%) in RPBE. Ours end where one more molecule binds by under 30 kT, partly at assumed temperatures, and Cl's and Br's were 56% and 31% too dense in rev-vdW-DF2, though slow sticking may limit the measured ones. Against 2 measured falls of binding with coverage on Ru, the mean absolute error was 0.18 eV (41% of the mean size) in rev-vdW-DF2, 0.15 (34%) in r²SCAN+rVV10, 0.18 (40%) in optB88-vdW and 0.07 (16%) in RPBE. So rev-vdW-DF2 met our pass mark (20% in the layers, and 0.2 eV and 50% in the falls). No measured case was of a large ligand, or on Mo or a compound.", "For 42 random fragments and faces, a search twice as long from another seed differed by 0.010 eV a copy on average over 216 counts (4% of their mean change with coverage), and 0.24 at worst, where no atom of the slab had moved by over 0.8 Å. Where one had, it was 0.037 eV a copy on average over 69 counts (11% of their mean change with coverage), and 0.23 at worst.", "In 54 random cases with no spin in the narrower cells, VASP's r²SCAN+rVV10 gave the changes in a copy's mean energy with coverage within 0.011 eV of this program's on average (2.4% of their mean size), and 0.05 eV at worst."], "search": "At each count the learned potential PET-MAD began 80 to 112 relaxations, of ordered and random arrangements and of changes to the lowest. Another learned potential also ranked the lowest, with short anneals. DFT relaxed up to 5 of each count, and a lower one may exist.", "reaction": "7 CH4(g) → (EtCp)* + 9.5 H2(g)", "how_to_read": "A further copy's energy is the mean for those added since the row before. Structures have z from the clean slab's highest atom, and leave out H. Distances between copies leave out H.", "clean_face_in_rev-vdW-DF2": {"sides_Å": [[13.91, 0.0], [-4.64, 11.47]], "repeats_of_its_smallest_cell": 14, "work_function_eV": 5.01, "highest_atoms_Å": "Al 6.95 9.83 -2.12; Al 9.27 6.56 -2.12; Al 11.59 3.28 -2.12; Al 4.64 8.19 -2.12; Al 6.95 4.92 -2.12; Al 9.27 1.64 -2.12; Al 0.00 9.83 -2.12; Al 2.32 6.56 -2.12; Al 4.64 3.28 -2.12; Al 2.32 11.47 -2.12; Al -2.32 8.19 -2.12; Al 0.00 4.92 -2.12; Al 2.32 1.64 -2.12; Al 9.27 11.47 -2.12; Co 6.95 7.38 -2.14; Co 9.27 4.10 -2.14; Co 11.59 0.82 -2.14; Co 4.64 5.74 -2.14; Co 6.95 2.46 -2.14; Co 4.64 10.65 -2.14; Co 0.00 7.37 -2.14; Co 2.32 4.10 -2.14; Co 4.64 0.82 -2.14; Co 2.32 9.01 -2.14; Co 11.59 5.74 -2.14; Co 0.00 2.46 -2.14; Co -2.32 10.65 -2.14; Co 9.27 9.01 -2.14; Al 8.11 8.19 0.00; Al 10.43 4.92 0.00; Al 12.75 1.64 0.00; Al 5.79 6.56 0.00; Al 8.11 3.28 0.00; Al 10.43 0.00 0.00; Al 1.16 8.19 0.00; Al 3.48 4.92 0.00; Al 5.79 1.64 0.00; Al 3.48 9.83 0.00; Al -1.16 6.56 0.00; Al 1.16 3.28 0.00; Al 3.48 0.00 0.00; Al -3.48 9.83 0.00; Co 5.79 9.01 -0.19; Co 8.11 5.74 -0.19; Co 10.43 2.46 -0.19; Co 3.48 7.37 -0.19; Co 5.79 4.10 -0.19; Co 8.11 0.82 -0.19; Co -1.16 9.01 -0.19; Co 1.16 5.74 -0.19; Co 3.48 2.46 -0.19; Co 1.16 10.65 -0.19; Co 10.43 7.38 -0.19; Co -1.16 4.10 -0.19; Co 1.16 0.82 -0.19; Co 8.11 10.65 -0.19"}, "layers": [{"copies": 1, "per_nm²": 0.6, "each_further_copy_eV": {"rev-vdW-DF2": 5.54, "r²SCAN+rVV10": 6.18, "optB88-vdW": 5.66, "RPBE": 8.01, "range": "2.47 eV, 39% of their mean size (0.64 eV without RPBE)", "signs": "agree"}, "in_rev-vdW-DF2": {"copies_by_their_bonds": {"C to 1 Al; C to 1 Al and 1 Co (×2); C to 1 Co (×2)": 1}, "bonds_to_the_slab_Å": {"C–Al": "2.11 to 2.50", "C–Co": "2.09 to 2.10"}, "mean_bader_charge_e": -1.04, "work_function_eV": 4.42, "largest_move_of_a_slab_atom_Å": 0.15, "structure_Å": "C 3.47 6.99 2.99; C 3.06 5.52 3.06; C 3.71 4.63 2.02; C 3.25 3.22 1.89; C 4.38 2.33 1.84; C 5.62 3.18 1.84; C 5.19 4.56 1.90"}}, {"copies": 2, "per_nm²": 1.3, "each_further_copy_eV": {"rev-vdW-DF2": 5.57, "r²SCAN+rVV10": 6.24, "optB88-vdW": 5.67, "RPBE": 8.11, "range": "2.54 eV, 40% of their mean size (0.67 eV without RPBE)", "signs": "agree"}, "mean_of_all_copies_eV": {"rev-vdW-DF2": 5.55, "r²SCAN+rVV10": 6.21, "optB88-vdW": 5.67, "RPBE": 8.06}, "in_rev-vdW-DF2": {"copies_by_their_bonds": {"C to 1 Al; C to 1 Al and 1 Co (×2); C to 1 Co (×2)": 2}, "bonds_to_the_slab_Å": {"C–Al": "2.11 to 2.50", "C–Co": "2.08 to 2.10"}, "to_the_nearest_other_copy_Å": "3.69", "mean_bader_charge_e": -1.1, "work_function_eV": 4.05, "largest_move_of_a_slab_atom_Å": 0.16, "structure_Å": "C 1.18 10.24 3.06; C 0.76 8.78 3.08; C 1.41 7.91 2.03; C 0.95 6.50 1.88; C 2.09 5.61 1.83; C 3.32 6.46 1.84; C 2.89 7.84 1.91; C 12.72 -0.41 3.06; C 13.15 1.05 3.08; C 12.50 1.92 2.03; C 12.96 3.34 1.88; C 11.82 4.23 1.83; C 10.59 3.37 1.84; C 11.01 1.99 1.91"}}, {"copies": 3, "per_nm²": 1.9, "each_further_copy_eV": {"rev-vdW-DF2": 5.71, "r²SCAN+rVV10": 6.61, "optB88-vdW": 5.66, "RPBE": 7.95, "range": "2.29 eV, 35% of their mean size (0.95 eV without RPBE)", "signs": "agree"}, "mean_of_all_copies_eV": {"rev-vdW-DF2": 5.61, "r²SCAN+rVV10": 6.34, "optB88-vdW": 5.67, "RPBE": 8.02}, "in_rev-vdW-DF2": {"copies_by_their_bonds": {"C to 1 Al and 1 Co; C to 1 Co (×2)": 2, "C to 1 Al; C to 1 Al and 1 Co (×2); C to 1 Co (×2)": 1}, "bonds_to_the_slab_Å": {"C–Al": "2.10 to 2.49", "C–Co": "2.06 to 2.19"}, "to_the_nearest_other_copy_Å": "3.69 to 3.79", "mean_bader_charge_e": -0.88, "work_function_eV": 3.83, "largest_move_of_a_slab_atom_Å": 0.17, "structure_Å": "C 8.09 5.26 3.16; C 7.66 3.80 3.11; C 8.33 2.97 2.03; C 7.88 1.55 1.89; C 9.03 0.68 1.83; C 10.26 1.54 1.84; C 9.81 2.92 1.91; C -5.17 10.72 3.74; C -5.00 9.33 3.12; C -3.64 9.07 2.55; C -3.22 7.77 2.00; C -1.77 7.89 1.73; C -1.38 9.28 1.98; C -2.58 9.94 2.50; C 3.75 2.91 3.71; C 2.43 3.47 3.18; C 2.51 4.84 2.59; C 3.62 5.66 2.48; C 3.25 6.98 1.95; C 1.78 6.91 1.74; C 1.35 5.55 2.05"}}, {"copies": 4, "per_nm²": 2.5, "each_further_copy_eV": {"rev-vdW-DF2": 5.92, "r²SCAN+rVV10": 6.58, "optB88-vdW": 5.98, "RPBE": 9.02, "range": "3.10 eV, 45% of their mean size (0.66 eV without RPBE)", "signs": "agree"}, "mean_of_all_copies_eV": {"rev-vdW-DF2": 5.69, "r²SCAN+rVV10": 6.4, "optB88-vdW": 5.74, "RPBE": 8.27}, "in_rev-vdW-DF2": {"copies_by_their_bonds": {"C to 1 Al and 2 Co; C to 1 Co (×2)": 2, "C to 1 Al; C to 1 Al and 1 Co; C to 1 Co (×3)": 1, "C to 1 Al; C to 1 Al and 1 Co (×2); C to 1 Co (×2)": 1}, "bonds_to_the_slab_Å": {"C–Al": "2.08 to 2.53", "C–Co": "2.03 to 2.35"}, "to_the_nearest_other_copy_Å": "3.32 to 3.38", "mean_bader_charge_e": -0.94, "work_function_eV": 3.68, "largest_move_of_a_slab_atom_Å": 0.2, "structure_Å": "C -0.60 -0.30 3.11; C -0.30 1.18 2.90; C 0.86 1.56 1.99; C 2.09 0.79 1.88; C 3.25 1.74 1.84; C 2.70 3.07 1.86; C 1.23 3.00 1.98; C 5.78 8.15 4.32; C 6.67 7.88 3.10; C 6.56 6.49 2.56; C 7.69 5.75 1.99; C 7.21 4.40 1.70; C 5.77 4.37 1.97; C 5.44 5.68 2.52; C -2.99 4.62 3.72; C -1.75 5.16 3.00; C -1.83 6.58 2.54; C -0.76 7.44 2.48; C -1.16 8.75 1.96; C -2.61 8.65 1.73; C -3.02 7.27 2.02; C 9.15 0.67 4.30; C 9.49 0.71 2.81; C 8.36 0.16 1.95; C 8.06 -1.29 2.01; C 6.60 -1.43 1.89; C 5.99 -0.13 1.84; C 7.10 0.87 1.83"}}, {"copies": 5, "per_nm²": 3.1, "each_further_copy_eV": {"rev-vdW-DF2": 7.22, "r²SCAN+rVV10": 7.93, "optB88-vdW": 7.2, "RPBE": 9.96, "range": "2.76 eV, 34% of their mean size (0.73 eV without RPBE)", "signs": "agree"}, "mean_of_all_copies_eV": {"rev-vdW-DF2": 5.99, "r²SCAN+rVV10": 6.71, "optB88-vdW": 6.03, "RPBE": 8.61}, "in_rev-vdW-DF2": {"copies_by_their_bonds": {"C to 1 Al; C to 1 Al and 1 Co (×2); C to 1 Co (×2)": 2, "C to 1 Al and 2 Co; C to 1 Co (×2); H to 1 Al": 1, "C to 1 Al and 2 Co; C to 1 Co (×2)": 1, "C to 1 Al and 1 Co; C to 1 Co (×2)": 1}, "bonds_to_the_slab_Å": {"C–Al": "2.08 to 2.54", "C–Co": "2.05 to 2.34", "H–Al": "2.01"}, "to_the_nearest_other_copy_Å": "3.03 to 3.10", "mean_bader_charge_e": -0.95, "work_function_eV": 3.73, "largest_move_of_a_slab_atom_Å": 0.19, "structure_Å": "C 1.81 7.96 5.68; C 2.51 8.42 4.40; C 2.23 7.54 3.21; C 3.16 7.21 2.15; C 2.69 5.95 1.54; C 1.29 5.78 2.01; C 1.12 6.71 3.09; C 7.58 7.84 4.65; C 6.72 7.75 3.38; C 6.72 6.40 2.73; C 7.84 5.78 2.01; C 7.42 4.42 1.66; C 6.00 4.29 2.02; C 5.67 5.50 2.75; C -1.03 1.76 4.25; C -0.33 2.83 3.40; C 0.93 2.36 2.75; C 1.04 1.13 1.98; C 2.45 0.99 1.61; C 3.13 2.25 2.00; C 2.16 2.98 2.78; C -2.50 6.19 4.21; C -2.52 5.85 2.72; C -2.62 7.09 1.84; C -3.71 8.05 1.88; C -3.20 9.43 2.00; C -1.72 9.31 1.87; C -1.38 7.92 1.73; C 9.07 0.68 4.31; C 9.46 0.76 2.83; C 8.34 0.29 1.93; C 7.95 -1.14 1.96; C 6.47 -1.20 1.83; C 5.95 0.15 1.76; C 7.13 1.07 1.77"}}, {"copies": 7, "per_nm²": 4.4, "each_further_copy_eV": {"rev-vdW-DF2": 6.98, "r²SCAN+rVV10": 7.66, "optB88-vdW": 6.86, "RPBE": 9.83, "range": "2.97 eV, 38% of their mean size (0.80 eV without RPBE)", "signs": "agree"}, "mean_of_all_copies_eV": {"rev-vdW-DF2": 6.27, "r²SCAN+rVV10": 6.98, "optB88-vdW": 6.27, "RPBE": 8.96}, "in_rev-vdW-DF2": {"copies_by_their_bonds": {"C to 1 Al and 2 Co; C to 1 Co (×2)": 2, "C to 1 Al and 1 Co; C to 1 Co; H to 1 Co (×2)": 1, "C to 1 Co (×2); H to 1 Co (×2)": 1, "C to 1 Al; C to 1 Al and 1 Co (×3); C to 1 Co": 1, "C to 1 Al and 1 Co; C to 1 Co (×2)": 1, "C to 1 Al and 2 Co; C to 1 Co (×2); H to 1 Al": 1}, "bonds_to_the_slab_Å": {"C–Al": "2.10 to 2.50", "C–Co": "2.01 to 2.36", "H–Al": "2.02", "H–Co": "1.70 to 1.84"}, "to_the_nearest_other_copy_Å": "3.00 to 3.25", "mean_bader_charge_e": -0.81, "work_function_eV": 3.81, "largest_move_of_a_slab_atom_Å": 0.22, "structure_Å": "C 1.75 8.02 6.22; C 0.89 8.40 5.01; C 1.39 7.83 3.71; C 2.67 8.03 3.14; C 2.76 7.30 1.94; C 1.48 6.61 1.75; C 0.66 6.99 2.86; C 9.13 8.26 5.62; C 8.98 8.21 4.10; C 10.19 8.67 3.33; C 11.18 9.48 3.92; C 12.28 9.58 3.07; C 12.01 8.85 1.88; C 10.69 8.25 2.04; C 5.29 11.80 5.11; C 4.97 10.61 4.21; C 5.92 10.43 3.05; C 5.92 9.29 2.14; C 7.28 9.22 1.57; C 7.96 10.48 1.92; C 7.09 11.15 2.87; C 1.79 2.57 4.63; C 1.07 3.34 3.51; C 1.44 2.86 2.11; C 2.90 2.96 1.80; C 3.48 1.65 1.68; C 2.35 0.68 1.66; C 1.13 1.43 1.84; C 12.24 5.27 5.18; C 11.37 5.74 3.99; C 11.31 4.71 2.90; C 12.42 4.30 2.04; C 12.12 2.94 1.59; C 10.69 2.69 1.92; C 10.30 3.79 2.78; C 4.86 6.11 5.16; C 4.54 5.25 3.94; C 5.62 5.26 2.89; C 6.64 6.18 2.80; C 7.72 5.69 1.95; C 7.31 4.33 1.55; C 5.92 4.14 2.01; C 5.89 0.78 5.64; C 5.17 0.87 4.28; C 6.09 0.56 3.12; C 7.23 1.30 2.89; C 8.07 0.65 1.90; C 7.39 -0.62 1.58; C 6.07 -0.58 2.22"}}], "denser_layers": "With 8 copies PET-MAD's relaxations left no such layer: two copies came within bonding distance (25 starts); a copy rose out of contact with the slab (7 starts). DFT didn't try that count. So the last row is where the search ended, and a real layer may saturate before or after it.", "unevenness": "In rev-vdW-DF2 these counts lie above patches of a thinner and a denser layer: 5 (0.16 eV a cell). Either the copies gather into islands, or the cell or the search missed a lower arrangement.", "whether_the_methods_agree_on_further_copies": {"margin_eV": 0.05, "on_each_member's_sign": {"agree": 6, "disagree": 0}, "on_each_pair's_order": {"agree": 11, "disagree": 2, "too_close_to_tell": 2}}, "run_times": ["a search for a fragment's layers with the learned potential PET-MAD (256 atoms): 7,300 s on 16 vCPUs (AMD EPYC).", "anneals by molecular dynamics, and relaxations with a learned potential, and not DFT, 6 runs (128 to 224 atoms): 121 to 147 s each on one shared H100.", "relaxations with a learned potential, and not DFT, 6 runs (128 to 224 atoms): 2 to 4 s each on one shared H100.", "rev-vdW-DF2 relaxation of a slab in our DFT code, 27 runs (112 to 224 atoms): 90 to 967 s each on 16 vCPUs (AMD EPYC).", "rev-vdW-DF2 single point on a slab in our DFT code, with a search for lower electronic states, 8 runs (112 to 224 atoms): 52 to 3,149 s each on 16 vCPUs (AMD EPYC, Intel Xeon).", "r²SCAN+rVV10 single point on a slab in our DFT code, with a search for lower electronic states, 7 runs (112 to 224 atoms): 224 to 591 s each on 16 vCPUs (AMD EPYC).", "optB88-vdW single point on a slab in our DFT code, with a search for lower electronic states, 7 runs (112 to 224 atoms): 51 to 114 s each on 16 vCPUs (AMD EPYC).", "RPBE single point on a slab in our DFT code, with a search for lower electronic states, 7 runs (112 to 224 atoms): 41 to 81 s each on 16 vCPUs (AMD EPYC, Intel Xeon)."]}